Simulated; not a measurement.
{"formula": "RbCa(CO3)F", "space_group": "P-62m", "property": "orbital make-up of the electronic states", "method": {"name": "r²SCAN, with Löwdin's projections of the states", "program": "our DFT code", "known_error": "In our tests on 61 crystals, our DFT code and VASP agreed within 0.05 eV on a centre and 1 point on a share nine times in ten, but another choice of orbitals often changes a share by 10 to 60% of itself, and typically moves a centre by 0.1 eV, or by 0.3 for an early metal's d and 0.7 for a metal's p."}, "notes": ["Our DFT code projects the states on free atoms' orbitals, made orthogonal by Löwdin's method, and our own script averages over energy, so counts and shares are approximate.", "A shell's centre is the mean energy of the middle 80% of its filled states, over all its element's atoms, and its marks are the means around their 10% and 90% points. Its count includes its share of the bonds, so a formally empty shell has one too.", "What a shell has below the lowest energy that is counted, as in the 2s bands of N, O and F, is left out, so its count can be short.", "Energies are from the valence-band top, and states are counted down to −12 eV, or −17 for Rb 4p. A shell may have gaps between its marks, so its centre is a mean and needn't be a level. Weight in a distant band can pull a mark far out, and the centre too.", "The shares of the highest filled and the lowest empty state are means over any states that are degenerate with them. Those within 0.3 eV can differ, since a flatter band nearby can outweigh that state.", "The empty d shell of Ca is projected on for the shares, and not for the counts.", "The d shell of Ca is wide enough to take in part of the neighbours' states, so its weight in the filled states can be too high.", "These states are calculated without spin–orbit coupling, which would split Rb 4p.", "The remaining notes are on the crystal's structure and ground state.", "The gap in r²SCAN is typically 20 to 30% too narrow, by our tests."], "caution": "Some of these results are doubtful; see the notes after them.", "values": {"filled_shells": {"Rb 4p": {"electrons_per_atom": 6.0, "centre_eV": -9.27, "lower_mark_eV": -9.4, "upper_mark_eV": -8.8}, "C 2p": {"electrons_per_atom": 1.4, "centre_eV": -5.91, "lower_mark_eV": -6.2, "upper_mark_eV": -5.7}, "O 2p": {"electrons_per_atom": 4.9, "centre_eV": -3.1, "lower_mark_eV": -6.8, "upper_mark_eV": -1.0}, "F 2p": {"electrons_per_atom": 5.8, "centre_eV": -2.96, "lower_mark_eV": -3.5, "upper_mark_eV": -2.7}}, "shares_within_0.3_eV_of_the_valence_band_top_percent": {"O 2p": 97, "Ca 3d": 2, "the rest": 1}, "shares_within_0.3_eV_of_the_conduction_band_bottom_percent": {"Ca 3d": 1, "the rest": 98}, "shares_of_the_highest_filled_state_percent": {"O 2p": 99, "the rest": 1}, "shares_of_the_lowest_empty_state_percent": {"Ca 3d": 1, "the rest": 99}}, "structure": {"cell": {"a": 9.163, "c": 4.433}, "sites": [["Rb", "3f", 0.2812, 0, 0], ["Ca", "3g", 0.6125, 0, 0.5], ["C", "1b", 0, 0, 0.5], ["C", "2d", "1/3", "2/3", 0.5], ["O", "3g", 0.8599, 0, 0.5], ["O", "6k", 0.2054, 0.516, 0.5], ["F", "3f", 0.6157, 0, 0]], "relaxed_in": "r²SCAN", "starting_structure": "a measured one from the Crystallography Open Database"}, "ground_state": {"method": "r²SCAN", "program": "our DFT code", "energy_above_hull_meV_per_atom": 0, "magnetic_order": "none"}, "notes_on_the_results": {"notes": ["The highest energy at which Rb 4p holds most of the states is −9.12 eV, and the next band begins 0.90 eV above that.", "The rest of the states lies in shells that aren't named, such as most elements' outer s, or in no orbital, as between the atoms. At the conduction-band bottom it is so large that the named shells are a poor description. Most metals' empty p shells aren't projected on, so their neighbours' counts and shares take in part of that weight."]}, "run_times": {"this_property": ["Our DFT code, r²SCAN single point with density of states, 2 runs (21 atoms, 96 k-points, 637-point k-mesh for the density of states): 32 to 35 s each on 16 vCPUs (AMD EPYC).", "Of these, the runs added for the analysis of the shells (methods run: r²SCAN) used 8.5 vCPU-minutes.", "Of these, the runs added for the analysis of the band edges (methods run: r²SCAN) used 9.3 vCPU-minutes.", "A calculation may also rest on runs that weren't added for it."]}}